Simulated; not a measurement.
{"fragment": "Al(CH2CHCH2)", "formula": "AlC3H5", "face": "RhAl(110)", "about": "Part of a network of reactions for the thermal atomic layer deposition of RhAl on itself. The slab was cut from the crystal at rev-vdW-DF2's lattice (a = 2.990 Å), and is 6.4 Å thick, with its lowest 50% of atoms held and Al and Rh outermost. In rev-vdW-DF2 it had the lowest surface energy of 8 endings of 5 low-index faces that aren't polar, each in its smallest cell, at chemical potentials midway between those of the film's equilibria with its two neighbouring solids. In rev-vdW-DF2's tests of this slab with Cl, CO and an adatom, a finer k-mesh than the energies' moved an energy of adsorption by up to 0.04 eV (2.3%), a wider cell (where the site was the same) by 0.009 eV (0.5%), and more held layers by 0.06 eV (3.7%), where the percentages are of those energies' mean size.", "method": "Plane-wave PAW DFT. rev-vdW-DF2 made the structures and vibrations, from starts that learned potentials proposed, and r²SCAN+rVV10, optB88-vdW and RPBE are single points on those structures. optB88-vdW is close kin to rev-vdW-DF2, so their agreement shows little, and RPBE has no dispersion, so it binds large fragments too weakly. A star marks what is adsorbed. Each fragment is alone in its cell on a clean face, where a film that grows is crowded and rough. Energies are electronic, with no zero-point energy unless they say so. The slab is Al32Rh32, with its lowest 32 atoms held, in a cell of 1.01 nm² by 25 Å, with a dipole correction. Its k-mesh is 2×2 shifted for structures and 3×3 for energies, which are extrapolated from a Gaussian smearing of 0.2 eV. Each energy had a search for lower electronic states. rev-vdW-DF2's also tested for a magnet, and the other methods have spin only where it found one. Free molecules and solids were relaxed in rev-vdW-DF2 too, in cells and meshes of their own, and each method has one cutoff for them and the slab. Atoms count as bonded within 1.22 times the sum of their covalent radii plus 0.1 Å, and hollows of different stacking aren't told apart. Wavenumbers are with the slab held still, so by the reduced mass the stretch of a bond to one of its atoms is too low, by up to about half where that atom is much the lighter.", "search": "The learned potential PET-MAD relaxed 112 starts, which were made by docking it at random sites. It then tried 64 changes to the lowest. Another learned potential relaxed 144 more starts. DFT relaxed 5 of the proposed structures.", "known_errors": ["Against 9 binding energies of H, O and small molecules on Ru, Rh and Ir, derived from measurements, the mean absolute error was 0.33 eV (29% of the mean size) in rev-vdW-DF2, 0.49 (43%) in r²SCAN+rVV10, 0.33 (29%) in optB88-vdW and 0.29 (25%) in RPBE. In rev-vdW-DF2, all of them were too strong. RPBE's error is mostly that of NH₃ and two alkanes, which it binds too weakly or not at all. In rev-vdW-DF2, 7 differences between them of over 0.2 eV (0.61 on average) were 25% off, and 100% had the right sign. So rev-vdW-DF2 missed our pass mark (0.2 eV and 25%, with differences under 50% off and 85% right in sign). Trends between faces are barely tested. No measured case had a halogen, a precursor or a large ligand, or was on Mo or a compound.", "In all 26 whole reactions that were checked against tabulated enthalpies (of metal halides, carbonyls and RuO₄), all four methods put the way from the gaseous precursor to the film too far uphill, by a mean 1.6 to 1.9 eV a molecule (47% to 57% of the mean size). Their spread doesn't show this error, and how it's shared among the steps is unknown.", "A random 75 early fragments were searched again, about three times as hard and from another seed. In rev-vdW-DF2 that found a state over 0.1 eV lower (3% of a mean formation energy) in 6 of them, by at most 0.8 eV. The larger ones among them had had about 50 to 65 starts on PET-MAD, where later ones have 112."], "formation_energy_eV": {"reaction": "Al(solid) + 3 CH4(g) → Al(CH2CHCH2)* + 3.5 H2(g)", "rev-vdW-DF2": 1.63, "r²SCAN+rVV10": 1.87, "optB88-vdW": 1.5, "RPBE": 2.47, "range": "0.97 eV, 52% of their mean size (0.37 eV without RPBE)", "signs": "agree"}, "in_rev-vdW-DF2": {"bonded": "Al to 2 Al and 2 Rh", "bonds_to_the_slab_Å": {"Al1–Rh(s)": [2.44, 2.44], "Al1–Al(s)": [2.88, 2.88]}, "own_bonds_Å": {"C2–H3": 1.09, "C2–H4": 1.09, "C2–C5": 1.35, "C5–H6": 1.1, "Al1–C7": 1.99, "C5–C7": 1.48, "C7–H8": 1.1, "C7–H9": 1.1}, "bader_charge_e": 1.03, "bader_charges_e": {"Al1": 1.71, "C2": -0.1, "H3": 0.02, "H4": 0.04, "C5": -0.08, "H6": 0.03, "C7": -0.63, "H8": 0.03, "H9": 0.03}, "work_function_eV": {"clean": 5.05, "with_it": 4.56}, "d_band_centre_of_the_bonded_atoms_when_clean_eV": -1.61, "largest_move_of_a_slab_atom_Å": 0.09, "wavenumbers_cm-1": "44 47 84 98 158 167 227 271 406 568 641 697 856 917 950 967 993 1164 1278 1381 1412 1574 2974 3027 3037 3052 3129", "poses_and_their_eV_above_it_on_the_structures_mesh": [["Al to 2 Al and 2 Rh", 0.0], ["Al to 2 Al and 2 Rh; C to 1 Rh", 0.02]], "structure_Å": "Al1 0.00 0.00 1.84; C2 2.53 -1.43 3.19; H3 3.10 -0.49 3.14; H4 3.08 -2.35 2.98; C5 1.23 -1.45 3.56; H6 0.72 -2.42 3.59; C7 0.37 -0.27 3.78; H8 0.92 0.61 4.14; H9 -0.52 -0.46 4.39; Al(s) -1.77 1.26 -0.06; Al(s) 1.80 -1.27 -0.03; Rh(s) 0.86 1.19 -0.11; Rh(s) -0.84 -1.21 -0.12"}, "run_times": ["a search for a fragment's poses with the learned potential PET-MAD (73 atoms): 461 s on 16 vCPUs (AMD EPYC).", "relaxations with a learned potential, and not DFT (73 atoms): 23 s on one shared H100.", "rev-vdW-DF2 relaxation of a slab, 6 runs (64 to 73 atoms): 21 to 543 s each on 16 vCPUs (AMD EPYC, Intel Xeon).", "rev-vdW-DF2 single point on a slab, with a search for lower electronic states, 4 runs (64 to 73 atoms): 12 to 158 s each on 16 vCPUs (AMD EPYC).", "r²SCAN+rVV10 single point on a slab, with a search for lower electronic states, 2 runs (64 to 73 atoms): 72 to 192 s each on 16 vCPUs (AMD EPYC).", "optB88-vdW single point on a slab, with a search for lower electronic states, 2 runs (64 to 73 atoms): 21 to 31 s each on 16 vCPUs (AMD EPYC).", "RPBE single point on a slab, with a search for lower electronic states, 2 runs (64 to 73 atoms): 18 to 30 s each on 16 vCPUs (AMD EPYC).", "rev-vdW-DF2 force constants of an adsorbate by finite differences in the DFT code, 2 runs (73 atoms): 342 to 489 s each on 16 vCPUs (AMD EPYC)."]}